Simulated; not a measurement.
{"formula": "Pd5Au2Al", "space_group": "I4/mmm", "property": "orbital make-up of the electronic states", "method": {"name": "r²SCAN, with Löwdin's projections of the states", "program": "our DFT code", "known_error": "In our tests on 61 crystals, our DFT code and VASP agreed within 0.05 eV on a centre and 1 point on a share nine times in ten, but another choice of orbitals often changes a share by 10 to 60% of itself, and typically moves a centre by 0.1 eV, or by 0.3 for an early metal's d and 0.7 for a metal's p."}, "notes": ["Our DFT code projects the states on free atoms' orbitals, made orthogonal by Löwdin's method, and our own script averages over energy, so counts and shares are approximate.", "A shell's centre is the mean energy of the middle 80% of its filled states, over all its element's atoms, and its marks are the means around their 10% and 90% points. Its count includes its share of the bonds, so a formally empty shell has one too.", "Energies are from the Fermi level, and states are counted down to −12 eV, or −17 for Al 3p. A shell may have gaps between its marks, so its centre is a mean and needn't be a level. Weight in a distant band can pull a mark far out, and the centre too.", "Densities of states are of both spins, and are converged to about 5%, except beside narrow peaks and in dips. Those at the Fermi level are averaged over about 0.1 eV, so beside a steep edge they take in its tail.", "The rest of the states lies in shells that aren't named, such as most elements' outer s, or in no orbital, as between the atoms. Most metals' empty p shells aren't projected on, so their neighbours' counts and shares take in part of that weight.", "These states are calculated without spin–orbit coupling, which would split Au 5d."], "values": {"filled_shells": {"Pd 4d": {"electrons_per_atom": 9.4, "centre_eV": -2.53, "lower_mark_eV": -4.8, "upper_mark_eV": -0.7}, "Au 5d": {"electrons_per_atom": 9.7, "centre_eV": -4.08, "lower_mark_eV": -5.8, "upper_mark_eV": -1.6}, "Al 3p": {"electrons_per_atom": 1.9, "centre_eV": -3.85, "lower_mark_eV": -5.8, "upper_mark_eV": -1.4}}, "states_at_the_fermi_level_per_eV_per_atom": 0.76, "mean_states_per_eV_per_atom_in_ranges_from_the_fermi_level": {"−1.5 to 0 eV": 1.39, "−0.3 to 0 eV": 1.02, "0 to 0.3 eV": 0.33, "0 to 1.5 eV": 0.29}, "shares_at_the_fermi_level_percent": {"Pd 4d": 82, "Au 5d": 6, "Al 3p": 2, "the rest": 10}, "states_at_the_fermi_level_per_eV_per_atom_of_its_element": {"Pd 4d": 1.0, "Au 5d": 0.19, "Al 3p": 0.098}}, "structure": {"cell": {"a": 3.983, "c": 15.452}, "sites": [["Pd", "2a", 0, 0, 0], ["Pd", "8g", 0, 0.5, 0.1172], ["Au", "4e", 0, 0, 0.2497], ["Al", "2b", 0, 0, 0.5]], "relaxed_in": "r²SCAN", "starting_structure": "a calculated one from the Alexandria database"}, "ground_state": {"method": "r²SCAN", "program": "our DFT code", "energy_above_hull_meV_per_atom": 9, "magnetic_order": "none"}, "notes_on_the_results": {"notes": ["Within 1.5 eV of the Fermi level the density of states, per eV and atom and averaged over about 0.1 eV, is highest (2.09) at the lower end of that range. Within 1.5 eV of the Fermi level it is lowest (0.20) at +0.40 eV."]}, "run_times": {"this_property": ["Our DFT code, r²SCAN single point with density of states (8 atoms, 9×9×9 k-mesh, 17×17×17 k-mesh for the density of states): 20 s on 16 vCPUs (AMD EPYC)."]}}